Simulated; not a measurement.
{"formula": "C9H10O2", "space_group": "P2_1", "property": "band gap under pressure", "method": {"name": "r²SCAN+rVV10, from cells of slightly less and more volume with the shape and atoms relaxed, at 0 K", "program": "dft", "known_error": "In our tests of r²SCAN on nine mostly stiff crystals without moments, the gap's dE/d ln V was on average 1.0 eV from the measured one and its dE/dP 7 meV per GPa, though a soft crystal's error per GPa can be many times that."}, "notes": ["Its molecules, chains or layers are only weakly bound to one another, so the modulus, and any slope per GPa, is rough.", "The remaining notes are on the crystal's structure and ground state.", "In a crystal of molecules, the gap in r²SCAN+rVV10 was typically 35 to 45% narrower than by G₀W₀ in our tests."], "structure": {"cell": {"a": 6.284, "b": 7.071, "c": 8.45, "beta": 100}, "sites": [["C", "2a", 0.0342, 0, 0.1338], ["C", "2a", 0.0659, 0.4662, 0.5363], ["C", "2a", 0.099, 0.4747, 0.3779], ["C", "2a", 0.1939, 0.537, 0.8343], ["C", "2a", 0.215, 0.5486, 0.6581], ["C", "2a", 0.2817, 0.5625, 0.3401], ["C", "2a", 0.3461, 0.3841, 0.9108], ["C", "2a", 0.3959, 0.6398, 0.6187], ["C", "2a", 0.4309, 0.6459, 0.4609], ["H", "2a", -0.0204, 0.413, 0.2841], ["H", "2a", 0.0359, -0.0004, 0.0049], ["H", "2a", 0.0765, 0.8955, 0.4367], ["H", "2a", 0.0969, 0.8648, 0.1833], ["H", "2a", 0.1426, 0.1117, 0.1884], ["H", "2a", 0.2557, 0.6688, 0.8922], ["H", "2a", 0.308, 0.5667, 0.2166], ["H", "2a", 0.3859, 0.1132, 0.9204], ["H", "2a", 0.4266, 0.2157, 0.5671], ["H", "2a", 0.5094, 0.7078, 0.713], ["O", "2a", 0.287, 0.2128, 0.8628], ["O", "2a", 0.4888, 0.9153, 0.9908]], "relaxed_in": "r²SCAN+rVV10", "starting_structure": "a measured one from the Crystallography Open Database"}, "values": {"gap_slope_with_pressure_meV_per_GPa": -92.3, "gap_slope_with_log_volume_eV": 1.12, "least_direct_gap_slope_with_log_volume_eV": 1.36, "hydrostatic_bulk_modulus_GPa": 12.2}, "ground_state": {"method": "r²SCAN+rVV10", "program": "dft", "energy_above_hull_meV_per_atom": 134, "band_gap_eV": 4.32, "magnetic_order": "none"}, "notes_on_the_results": {"notes": ["With 2% less and more volume (steps of 0.02 in ln V), and the shape and atoms relaxed, the pressure changes by +0.26 and −0.22 GPa, which is a bulk modulus of 12.2 GPa. Each 1% of volume changes a by 0.53%, b by 0.25% and c by 0.24%, and the angles too.", "The r²SCAN+rVV10 gap changes by −24 meV when squeezed and by +21 meV when stretched, so dE/d ln V is 1.12 eV and dE/dP is −92.3 meV per GPa.", "The least direct gap changes by −28 meV when squeezed and by +27 meV when stretched, so its dE/d ln V is 1.36 eV and its dE/dP is −111.5 meV per GPa."]}, "run_times": {"this_property": ["r²SCAN+rVV10 relaxation in a fixed cell, 9 runs (42 atoms, 120 k-points): from 22 s (4 steps) to 2.0 min (8 steps) on 16 vCPUs, summing to 9.3 min.", "r²SCAN+rVV10 single point with band energies, 3 runs (42 atoms, bands at 39 k-points): from 10 s to 14 s (both of those: 24 k-points) on 16 vCPUs, summing to 36 s.", "Together these used 2.7 vCPU-hours."]}}